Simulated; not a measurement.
{"formula": "K3Rh3NpS8", "space_group": "R-3m", "property": "refractive index and optical absorption", "method": {"name": "r²SCAN by independent particles, moved to HSE06's gap, without excitons, local fields, phonons or spin–orbit coupling", "program": "dft", "known_error": "We have no test on magnets, and in our tests on 54 other crystals with direct gaps over 1.2 eV, it missed the refractive index measured below the gap by 3% on average."}, "notes": ["Spin–orbit coupling, which is left out, splits a partly filled f shell, and may change the gap and this spectrum markedly.", "The onsets share the error of HSE06's gap. We have no test on such magnets, and in our tests on four magnetic dioxides of actinides HSE06 missed the measured gap by 0.3 eV on average.", "The remaining notes are on the crystal's structure and ground state.", "A partly filled 5f shell has several states in r²SCAN, and a calculation can end in one that is up to 0.1 eV per atom above the lowest, with another gap and another ranking of the magnetic orders.", "The ground state's moments on neptunium are the spins alone, without the orbital moments that spin–orbit coupling brings. The real moments on neptunium, and their order, may be quite different, or they may vanish.", "r²SCAN puts the filled 5f levels of neptunium too high and the empty ones too low, so the real gap may be much wider than r²SCAN's.", "r²SCAN can choose the wrong magnetic order, or give one to a crystal that really has none."], "caution": "Some of these results are doubtful; see the notes after them.", "structure": {"cell": {"a": 7.219, "c": 21.802}, "sites": [["K", "9d", 0.5, 0, 0.5], ["Rh", "9e", 0.5, 0, 0], ["Np", "3a", 0, 0, 0], ["S", "6c", 0, 0, 0.2787], ["S", "18h", 0.1508, 0.8492, 0.6028]], "relaxed_in": "r²SCAN", "starting_structure": "a calculated one from the Alexandria database"}, "values": {"refractive_index_at_long_wavelengths": 2.66, "electronic_permittivity": 7.07, "refractive_index_at_589_nm": 2.97, "refractive_index_at_589_nm_by_polarisation": {"across c": 3.16, "along c": 2.55}, "birefringence_at_long_wavelengths": 0.402, "birefringence_at_589_nm": 0.612, "abbe_number": null, "onset_of_direct_absorption_at_1_per_μm_eV": 2.27, "onset_above_band_gap_eV": 0.24, "onset_of_direct_absorption_at_10_per_μm_eV": 2.8, "direct_absorption_at_589_nm_per_μm": 0.22, "efficiency_of_an_ideal_solar_cell_0.5_μm_thick_by_direct_absorption_percent": 15.5}, "ground_state": {"method": "r²SCAN", "program": "dft", "energy_above_hull_meV_per_atom": 47, "magnetic_order": "antiferromagnetic"}, "notes_on_the_results": {"notes": ["Every transition is moved up by 1.21 eV, which makes the least direct gap 2.03 eV, as in HSE06. That is also its band gap.", "The transition across r²SCAN's least direct gap is forbidden or nearly so: its Kane energy 2|p|²/m is under 0.01 eV. The first transition at that point whose mean Kane energy is 1 eV or more lies 1.70 eV higher.", "Some polarisation reaches 1 per μm at 2.23 eV, and at 2.72 eV all of them do, a spread of 0.49 eV. By axis, it is first reached at 2.24 eV across c and 2.72 eV along c.", "Up to 9 eV, the mean ε₂, smoothed by 0.1 eV, has peaks of 9.8 at 4.1 eV, 7.4 at 5.0 eV, 5.4 at 6.5 eV and 5.6 at 7.3 eV.", "Light of 589 nm lies above the direct gap, so the index there is the real part of a complex one, which we haven't tested and which can change fast with the wavelength. The mean index rises by 0.3343 from 656 to 486 nm, for an Abbe number of 5.9, which doesn't count, since the crystal absorbs at or near those wavelengths.", "Sunlight (AM1.5G) offers 13.9 mA/cm² above the band gap of 2.03 eV, of which a film 500 nm thick on a mirror, with no reflection at its front, absorbs 9.8. With only the radiative loss of a perfect absorber with that gap, a film's efficiency would be 15.5%. That is as uncertain as the absorption near the edge.", "The shift exceeds the gap that it corrects, so the strength of the absorption near the edge is uncertain. Where that absorption is strong, the index is uncertain too, even at long wavelengths. In a magnet one shift for all transitions is crude, and those within an ion's own shell, which colour many such crystals, are missing. With Np, spin–orbit coupling could lower the edge by anything from almost nothing to about 1.2 eV, and no value from this spectrum is corrected for that. If p, d or f levels of Np form a band edge, spin–orbit coupling mixes them, which can brighten a weak or forbidden transition, though not one that parity forbids, and can shrink the spread between polarisations. r²SCAN misplaces the f levels of Np, so the transitions from or to them are unreliable.", "The order of its spins splits polarisations that the given structure makes alike, so the spread of the onsets is unsure, and the birefringence may owe something to that order."]}, "run_times": {"this_property": ["HSE06 single point with band energies, 2 runs (30 atoms, 15 k-points, bands at 5 k-points, spin-polarised): 8.1 to 16 min each on 32 vCPUs (Intel Xeon).", "PBEsol+U single point, 2 runs (30 atoms, 4 k-points, spin-polarised): 45 to 66 s each on 4 vCPUs (Intel Xeon).", "PBEsol+U search for the lowest filling of the orbitals (30 atoms, 4 k-points, spin-polarised, light settings): 15 min on 4 vCPUs (Intel Xeon).", "r²SCAN single point with independent-particle optics, 2 runs (30 atoms, 64 k-points, spin-polarised): 87 s (1 k-point for the optics, 97 empty bands) and 49 min (177 empty bands, k·p interpolation between the k-points) on 16 vCPUs (Intel Xeon).", "Together these used 28 vCPU-hours."]}}